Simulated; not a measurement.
{"formula": "Sc4AuCSb", "space_group": "Cmcm", "property": "orbital make-up of the electronic states", "method": {"name": "r²SCAN, with Löwdin's projections of the states", "program": "our DFT code", "known_error": "In our tests on 61 crystals, our DFT code and VASP agreed within 0.05 eV on a centre and 1 point on a share nine times in ten, but another choice of orbitals often changes a share by 10 to 60% of itself, and typically moves a centre by 0.1 eV, or by 0.3 for an early metal's d and 0.7 for a metal's p."}, "notes": ["Our DFT code projects the states on free atoms' orbitals, made orthogonal by Löwdin's method, and our own script averages over energy, so counts and shares are approximate.", "A shell's centre is the mean energy of the middle 80% of its filled states, over all its element's atoms, and its marks are the means around their 10% and 90% points. Its count includes its share of the bonds, so a formally empty shell has one too.", "Energies are from the Fermi level, and states are counted down to −12 eV, or −17 for Sc 3d, C 2p, Sb 5s and Sb 5p. A shell may have gaps between its marks, so its centre is a mean and needn't be a level. Weight in a distant band can pull a mark far out, and the centre too.", "Densities of states are of both spins, and are converged to about 5%, except beside narrow peaks and in dips. Those at the Fermi level are averaged over about 0.1 eV, so beside a steep edge they take in its tail.", "The rest of the states lies in shells that aren't named, such as most elements' outer s, or in no orbital, as between the atoms. Most metals' empty p shells aren't projected on, so their neighbours' counts and shares take in part of that weight.", "The d shell of Sc is wide enough to take in part of the neighbours' states, so its weight in the filled states and at the Fermi level can be too high.", "These states are calculated without spin–orbit coupling, which would split Au 5d and Sb 5p."], "structure": {"cell": {"a": 6.32, "b": 14.214, "c": 6.273}, "sites": [["Sc", "4c", 0, 0.0803, 0.25], ["Sc", "4c", 0, 0.4054, 0.25], ["Sc", "8d", 0.25, 0.25, 0], ["Au", "4c", 0, 0.8848, 0.25], ["C", "4c", 0, 0.2478, 0.25], ["Sb", "4c", 0, 0.6087, 0.25]], "relaxed_in": "r²SCAN", "starting_structure": "a calculated one from the Alexandria database"}, "values": {"filled_shells": {"Sc 3d": {"electrons_per_atom": 1.8, "centre_eV": -2.2, "lower_mark_eV": null, "upper_mark_eV": -0.3}, "Au 5d": {"electrons_per_atom": 9.6, "centre_eV": -4.85, "lower_mark_eV": -5.2, "upper_mark_eV": -4.3}, "C 2p": {"electrons_per_atom": 3.5, "centre_eV": -2.63, "lower_mark_eV": -4.3, "upper_mark_eV": -1.6}, "Sb 5s": {"electrons_per_atom": 1.6, "centre_eV": -9.93, "lower_mark_eV": -10.4, "upper_mark_eV": -8.5}, "Sb 5p": {"electrons_per_atom": 4.1, "centre_eV": -3.07, "lower_mark_eV": -4.6, "upper_mark_eV": -1.9}}, "states_at_the_fermi_level_per_eV_per_atom": 0.47, "mean_states_per_eV_per_atom_in_ranges_from_the_fermi_level": {"−1.5 to 0 eV": 0.4, "−0.3 to 0 eV": 0.41, "0 to 0.3 eV": 0.67, "0 to 1.5 eV": 0.67}, "shares_at_the_fermi_level_percent": {"Sc 3d": 75, "Au 5d": 2, "Sb 5p": 2, "C 2p": 1, "the rest": 20}, "states_at_the_fermi_level_per_eV_per_atom_of_its_element": {"Sc 3d": 0.61, "Au 5d": 0.062, "C 2p": 0.044, "Sb 5s": 0.002, "Sb 5p": 0.057}}, "ground_state": {"method": "r²SCAN", "program": "our DFT code", "energy_above_hull_meV_per_atom": 35, "magnetic_order": "none"}, "notes_on_the_results": {"notes": ["Part of Sc 3d lies far down, among the s bands, which pull its lower mark down to −6.4 eV, so that isn't given as a value.", "Within 1.5 eV of the Fermi level the density of states, per eV and atom and averaged over about 0.1 eV, is highest (1.10) at −0.50 eV. It stays above half of that from −0.72 to −0.23 eV. Unaveraged, it is under 0.002, as in a gap or a very light band, from about −1.15 to −0.90 eV."]}, "run_times": {"this_property": ["Our DFT code, r²SCAN single point with density of states (14 atoms, 6×6×6 k-mesh, 1,584-point k-mesh for the density of states): 50 s on 16 vCPUs (AMD EPYC)."]}}